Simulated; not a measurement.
{"formula": "MgSe2", "space_group": "Pa-3", "property": "point defect", "of": {"defect": "F on Se's site"}, "method": {"name": "DD-RSH-CAM supercell at one k-point, with the atoms held where r²SCAN left them after a search in PBEsol, and corrected for its size", "program": "VASP 6.6.1, with our DFT code for the band gap and the permittivities, and pydefect 0.10.1 for the correction", "known_error": "Seventeen donors' levels were 0.19 eV from measured ones on average, but the six deeper than 0.1 eV were 0.4 off and the worst 1.7."}, "notes": ["Charges from +1 to −1 were calculated, in a supercell of 48 atoms whose images lie 11.2 Å apart. There, at one mean-value k-point, away from Γ, VASP relaxed ten defect structures with PBEsol, and then, with r²SCAN, the best at each charge that the defect held. A relaxation stops, often at its first step in the second functional, once it is predicted to gain under 4 meV more in the first or 8 meV in the second, and that gain is counted. One that runs out of steps may have up to 50 meV left. The size correction (after Kumagai and Oba) uses a static permittivity of 10.1.", "Only the nearest neighbours are listed, so longer bonds may be left out.", "The remaining notes are on the crystal's structure and ground state.", "The gap in r²SCAN is typically 20 to 30% too narrow, by our tests."], "structure": {"cell": {"a": 6.473}, "sites": [["Mg", "4a", 0, 0, 0], ["Se", "8c", 0.394, 0.394, 0.394]], "relaxed_in": "r²SCAN", "starting_structure": "a calculated one from the Materials Project"}, "values": {"host_band_gap_eV": 3.03, "stable_charges": [0, -1], "further_charges_may_be_stable": true, "transition_levels": [{"charges": "0/-1", "above_valence_band_eV": 0.99, "below_conduction_band_eV": 2.04}]}, "ground_state": {"method": "r²SCAN", "program": "our DFT code", "energy_above_hull_meV_per_atom": 0, "magnetic_order": "none"}, "notes_on_the_results": {"notes": ["VASP then ran DD-RSH-CAM on three of the defect's structures and on the perfect cell, with the atoms held. Those are the states that were stable in r²SCAN or might become so, and the hybrid hasn't tested any other charge. The valence-band top is the perfect cell's highest level, moved by r²SCAN's step from its k-point to the true top, and the gap of 3.0 eV is DD-RSH-CAM's by our DFT code. DD-RSH-CAM's share of exact exchange falls from 100% at short range to 16% at long range, which is the inverse of the crystal's electronic permittivity, and is half way between at 0.4 Å.", "As the Fermi level rises through the gap, the defect's charge goes from 0 to −1. (0/−1) lies 0.99 eV above the valence-band top and 2.04 eV below the conduction-band bottom. No positive state was found to be stable in the gap (but no starting structure put a second hole into the first one's distortion).", "Counting from the valence-band top, the study from r²SCAN's energies, in HSE06's gap of 2.6 eV, has (0/−1) at 0.95 eV. That puts (0/−1) 1.69 eV below HSE06's conduction-band bottom. That study's energy at a charge of 0 isn't plain r²SCAN's, whose self-interaction tends to spread a carrier. The trapped hole's energy is taken from its orbital, as calculated in the same structure without that carrier.", "At a charge of 0, with one unpaired electron and 77% of the atoms' spin on one Se, it has 2 Mg at 1.98 Å, where Se had 1 Se at 2.38 Å and 3 Mg at 2.73 Å (of which 1 Mg is now 3.43 Å away and 1 Se is now 3.08 Å away), and lies 0.7 Å off the site. At a charge of −1, it has 2 Mg at 1.95 Å, where Se had 1 Se at 2.38 Å and 3 Mg at 2.73 Å (of which 1 Mg is now 3.35 Å away and 1 Se is now 3.04 Å away), and lies 0.9 Å off the site.", "With self-interaction taken out, the study in r²SCAN traps a hole 0.95 eV from the valence-band top, at a charge of 0. Methods can differ by half an eV or more on such a carrier, even on one structure."]}, "run_times": {"this_property": ["Our DFT code, r²SCAN DFPT permittivity and Born charges with their ground state (12 atoms, 54 k-points, further k-points of its own for the field's response): 11 s on 16 vCPUs (AMD EPYC).", "Our DFT code, RPA@r²SCAN dielectric matrix at one q-point with its ground state (12 atoms, 4 k-points, 1,131 empty bands, 150 eV screening cutoff): 21 s on 16 vCPUs (AMD EPYC).", "Our DFT code, DD-RSH-CAM single point (12 atoms, 32 k-points): 27 s on 16 vCPUs (AMD EPYC).", "Our DFT code, DD-RSH-CAM's screened stand-in single point with band energies (12 atoms, 32 k-points, bands at 2 k-points): 34 s on 16 vCPUs (AMD EPYC).", "Our DFT code, r²SCAN single point (12 atoms, 32 k-points): 5 s on 4 vCPUs (AMD EPYC).", "Our DFT code, HSE06 single point with band energies (12 atoms, 32 k-points, bands at 2 k-points): 33 s on 16 vCPUs (AMD EPYC).", "Our DFT code, r²SCAN single point with band energies (12 atoms, 5×5×5 k-mesh, bands at 4 k-points): 9 s on 4 vCPUs (AMD EPYC).", "Our DFT code, r²SCAN DFPT Γ-point phonons, permittivity and Born charges with their ground state (12 atoms, 54 k-points, further k-points of its own for the field's response): 22 s on 16 vCPUs (AMD EPYC).", "pydefect, finite-size charge corrections, 18 runs: 1 to 4 s each on 4 vCPUs (AMD EPYC), summing to 35 s.", "Its runs, timed or not, include those on the perfect crystal, and the semilocal search for the defect's structures."]}}